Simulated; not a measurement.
{"material": "β-Al₀.₇₅Ga₁.₂₅O₃/β-Ga₂O₃ on β-Al₀.₇₅In₀.₂₅GaO₃(010)", "family": "junctions of β-Ga₂O₃'s alloys", "design": {"substrate": "beta-Al0.75In0.25GaO3", "face": "010", "first": "beta-Al0.75Ga1.25O3", "second": "beta-Ga2O3"}, "junction": "β-Al₀.₇₅Ga₁.₂₅O₃/β-Ga₂O₃ on β-Al₀.₇₅In₀.₂₅GaO₃(010)", "structure": "β-gallia", "substrate": "β-Al₀.₇₅In₀.₂₅GaO₃", "face": "(010)", "method": {"program": "dft", "version": "0.2.0 for most permittivities and relaxations of superlattices", "settings": "PAW at 520 eV. Each layer is relaxed in r²SCAN as a strained bulk crystal. Its band edges are those of a dielectric-dependent hybrid, which is PBE0 with its share of exact exchange set once to the inverse of the layer's electronic permittivity in r²SCAN. r²SCAN adds the shifts from a finer k-mesh and from spin–orbit coupling. The potentials at the atoms of an r²SCAN superlattice line up the two layers, whose middles are held while the interfaces relax, and the barriers are the mean of its two interfaces'."}, "check_against_measurements": {"summary": "The barrier for electrons was compared with 10 measured junctions of β-(Al,Ga)₂O₃ on β-Ga₂O₃ (Bhuiyan et al., 2020, 2021 and 2023; Wakabayashi et al., 2018), each a valence offset from photoemission plus measured gaps, with up to 52% Al, which was rounded to eighths. Its mean error was 0.07 eV in a value and 0.12 eV in a change between two junctions, but nine of the ten come from one laboratory and are uncertain by 0.15 to 0.2 eV, and four are on (100), which isn't offered here since its calculated value depends by up to 0.2 eV on where the alloy's cell is cut. The barrier for holes, on which the type of alignment rests, failed its check, and the face's effect, alloys with In or more Al, other substrates and the gaps are unchecked.", "properties": {"barrier for electrons": {"bar": "met", "least_change_taken_as_resolved": "0.2 eV"}}, "failed": {"barrier for holes": "an error in a change of 0.133 eV, against a bar of 0.06 and 0.125 for predicting no change"}}, "warnings": "An alloy is one small ordered cell, the interfaces are undoped, and the atoms don't vibrate. Whether a layer could be grown, or would relax its strain, separate or take another structure, is untested.", "definitions": "The barrier for electrons is the second layer's conduction edge less the first's, and that for holes is the first's valence edge less the second's. Of the four methods, the last is the result, and the only one that the check against measurements speaks of. The substrate only sets the lattice in the plane. Strain is positive under tension, against a lattice that in an alloy is interpolated linearly between calculated ones.", "barriers_from_the_first_layer_into_the_second_eV": {"r²SCAN": {"electrons": -0.69, "holes": 0.205}, "HSE06": {"electrons": -0.656, "holes": 0.184}, "dielectric-dependent hybrid": {"electrons": -0.753, "holes": 0.017}, "that hybrid with spin–orbit coupling": {"electrons": -0.753, "holes": 0.017}}, "calculated_alignment": "between straddling and staggered, as one barrier is under 0.1 eV", "layers": [{"material": "β-Al₀.₇₅Ga₁.₂₅O₃", "is_an_ordered_model_of_an_alloy": true, "strains_along_the_cell_vectors_in_the_plane_percent": [0.91, 1.51], "principal_strains_in_the_plane_percent": [0.77, 1.85], "strain_along_the_growth_percent": -1.28, "mean_bonds_A": {"Al–O": 1.942, "Ga–O": 1.996, "Ga–O in tetrahedra": 1.85}, "electronic_permittivity_r2scan": 3.47, "share_of_exact_exchange": 0.289, "orbitals_of_the_edges_r2scan": {"valence": {"O 2p": 0.985, "Ga 4p": 0.005}, "conduction": {"O 2s": 0.303, "O 2p": 0.054, "Al 3s": 0.13, "Ga 4s": 0.495, "Ga 4p": 0.017}}, "gap_eV": {"r²SCAN": 3.516, "HSE06": 4.652, "dielectric-dependent hybrid": 5.786, "that hybrid with spin–orbit coupling": 5.786}, "structure_before_relaxing_A": {"symbols": ["O", "O", "O", "O", "O", "O", "O", "O", "O", "O", "O", "O", "Al", "Al", "Al", "Ga", "Ga", "Ga", "Ga", "Ga"], "cell": [[5.79, 0.0, 0.0], [-2.845791, 11.933369, 0.0], [0.0, 0.0, 2.967731]], "positions": [[0.167344, 1.969006, 0.0], [2.767448, 2.064473, 0.0], [0.076518, 5.918951, 0.0], [2.867691, 6.014418, 0.0], [0.176761, 9.868896, 0.0], [2.776865, 9.964363, 0.0], [4.290587, 0.047733, 1.483866], [1.599656, 3.902212, 1.483866], [4.19976, 3.997679, 1.483866], [-1.255551, 7.93569, 1.483866], [1.344553, 8.031157, 1.483866], [-1.346378, 11.885636, 1.483866], [3.004371, 4.057345, 0.0], [-0.060162, 7.876024, 0.0], [1.362733, 1.909339, 1.483866], [1.581476, 10.02403, 1.483866], [4.346929, 1.074003, 0.0], [-1.40272, 10.859366, 0.0], [0.020176, 4.892681, 1.483866], [2.924033, 7.040688, 1.483866]]}, "structure_after_relaxing_A": {"symbols": ["O", "O", "O", "O", "O", "O", "O", "O", "O", "O", "O", "O", "Al", "Al", "Al", "Ga", "Ga", "Ga", "Ga", "Ga"], "cell": [[5.79, 0.0, 0.0], [-2.845791, 11.933369, 0.0], [0.0, 0.0, 2.952653]], "positions": [[0.22787, 1.969051, 0.0], [2.760593, 2.118313, 0.0], [0.066235, 5.956441, 0.0], [2.860421, 5.930687, 0.0], [0.140144, 9.810791, 0.0], [2.795626, 9.975372, 0.0], [4.295477, 0.054187, 1.476326], [1.605629, 3.874362, 1.476326], [4.150635, 4.013748, 1.476326], [-1.222506, 7.867391, 1.476326], [1.314787, 8.000142, 1.476326], [-1.33272, 11.979861, 1.476326], [2.968298, 4.063282, 0.0], [-0.049228, 7.835471, 0.0], [1.404014, 1.930538, 1.476326], [1.554434, 10.031765, 1.476326], [4.372045, 1.140069, 0.0], [-1.39665, 10.891279, 0.0], [-0.001157, 4.869408, 1.476326], [2.928144, 7.021532, 1.476326]]}}, {"material": "β-Ga₂O₃", "is_an_ordered_model_of_an_alloy": false, "strains_along_the_cell_vectors_in_the_plane_percent": [-0.33, 0.11], "principal_strains_in_the_plane_percent": [-0.44, 0.4], "strain_along_the_growth_percent": -0.03, "mean_bonds_A": {"Ga–O": 1.997, "Ga–O in tetrahedra": 1.843}, "electronic_permittivity_r2scan": 3.77, "share_of_exact_exchange": 0.265, "orbitals_of_the_edges_r2scan": {"valence": {"O 2p": 0.986, "Ga 4p": 0.005, "Ga 3d": 0.007}, "conduction": {"O 2s": 0.319, "O 2p": 0.01, "Ga 4s": 0.66, "Ga 4p": 0.011}}, "gap_eV": {"r²SCAN": 3.032, "HSE06": 4.18, "dielectric-dependent hybrid": 5.05, "that hybrid with spin–orbit coupling": 5.05}, "structure_before_relaxing_A": {"symbols": ["O", "O", "O", "O", "O", "O", "O", "O", "O", "O", "O", "O", "Ga", "Ga", "Ga", "Ga", "Ga", "Ga", "Ga", "Ga"], "cell": [[5.79, 0.0, 0.0], [-2.845791, 11.933369, 0.0], [0.0, 0.0, 3.039416]], "positions": [[0.167344, 1.969006, 0.0], [2.767448, 2.064473, 0.0], [0.076518, 5.918951, 0.0], [2.867691, 6.014418, 0.0], [0.176761, 9.868896, 0.0], [2.776865, 9.964363, 0.0], [4.290587, 0.047733, 1.519708], [1.599656, 3.902212, 1.519708], [4.19976, 3.997679, 1.519708], [-1.255551, 7.93569, 1.519708], [1.344553, 8.031157, 1.519708], [-1.346378, 11.885636, 1.519708], [3.004371, 4.057345, 0.0], [-0.060162, 7.876024, 0.0], [1.362733, 1.909339, 1.519708], [1.581476, 10.02403, 1.519708], [4.346929, 1.074003, 0.0], [-1.40272, 10.859366, 0.0], [0.020176, 4.892681, 1.519708], [2.924033, 7.040688, 1.519708]]}, "structure_after_relaxing_A": {"symbols": ["O", "O", "O", "O", "O", "O", "O", "O", "O", "O", "O", "O", "Ga", "Ga", "Ga", "Ga", "Ga", "Ga", "Ga", "Ga"], "cell": [[5.79, 0.0, 0.0], [-2.845791, 11.933369, 0.0], [0.0, 0.0, 3.038035]], "positions": [[0.162086, 1.958641, 0.0], [2.771233, 2.069643, 0.0], [0.070101, 5.927325, 0.0], [2.874108, 6.006044, 0.0], [0.172976, 9.863726, 0.0], [2.782123, 9.974728, 0.0], [4.297003, 0.039359, 1.519018], [1.595871, 3.897042, 1.519018], [4.205018, 4.008044, 1.519018], [-1.260809, 7.925326, 1.519018], [1.348338, 8.036327, 1.519018], [-1.352794, 11.89401, 1.519018], [2.997761, 4.069268, 0.0], [-0.053552, 7.864101, -0.0], [1.369343, 1.897417, 1.519018], [1.574866, 10.035952, 1.519018], [4.347691, 1.07233, 0.0], [-1.403482, 10.861039, -0.0], [0.019413, 4.894355, 1.519018], [2.924796, 7.039014, 1.519018]]}}], "superlattice": {"thicknesses_A": {"β-Al₀.₇₅Ga₁.₂₅O₃": 10.3, "β-Ga₂O₃": 10.6}, "atoms_held": [2, 5, 9, 12, 16, 19, 22, 25, 29, 32, 36, 39, 44, 47, 50, 53, 58, 61, 64, 67, 71, 74, 78, 81, 85, 88, 93, 96, 100, 103, 107, 110, 113, 116, 121, 124, 127, 130, 135, 138], "structure_before_relaxing_A": {"symbols": ["O", "O", "O", "O", "O", "O", "O", "O", "O", "O", "O", "O", "O", "O", "O", "O", "O", "O", "O", "O", "O", "O", "O", "O", "O", "O", "O", "O", "O", "O", "O", "O", "O", "O", "O", "O", "O", "O", "O", "O", "O", "O", "Al", "Al", "Al", "Al", "Al", "Al", "Al", "Al", "Al", "Al", "Ga", "Ga", "Ga", "Ga", "Ga", "Ga", "Ga", "Ga", "Ga", "Ga", "Ga", "Ga", "Ga", "Ga", "Ga", "Ga", "Ga", "Ga", "O", "O", "O", "O", "O", "O", "O", "O", "O", "O", "O", "O", "O", "O", "O", "O", "O", "O", "O", "O", "O", "O", "O", "O", "O", "O", "O", "O", "O", "O", "O", "O", "O", "O", "O", "O", "O", "O", "O", "O", "O", "O", "Ga", "Ga", "Ga", "Ga", "Ga", "Ga", "Ga", "Ga", "Ga", "Ga", "Ga", "Ga", "Ga", "Ga", "Ga", "Ga", "Ga", "Ga", "Ga", "Ga", "Ga", "Ga", "Ga", "Ga", "Ga", "Ga", "Ga", "Ga"], "cell": [[5.79, 0.0, 0.0], [-2.845791, 11.933369, 0.0], [0.0, 0.0, 20.967408]], "positions": [[0.22787, 1.969051, 0.0], [0.22787, 1.969051, 2.952653], [0.22787, 1.969051, 5.905306], [0.22787, 1.969051, 8.857959], [2.760593, 2.118313, 2.952653], [2.760593, 2.118313, 5.905306], [2.760593, 2.118313, 8.857959], [0.066235, 5.956441, 0.0], [0.066235, 5.956441, 2.952653], [0.066235, 5.956441, 5.905306], [0.066235, 5.956441, 8.857959], [2.860421, 5.930687, 2.952653], [2.860421, 5.930687, 5.905306], [2.860421, 5.930687, 8.857959], [0.140144, 9.810791, 0.0], [0.140144, 9.810791, 2.952653], [0.140144, 9.810791, 5.905306], [0.140144, 9.810791, 8.857959], [2.795626, 9.975372, 2.952653], [2.795626, 9.975372, 5.905306], [2.795626, 9.975372, 8.857959], [4.295477, 0.054187, 1.476326], [4.295477, 0.054187, 4.428979], [4.295477, 0.054187, 7.381632], [1.605629, 3.874362, 1.476326], [1.605629, 3.874362, 4.428979], [1.605629, 3.874362, 7.381632], [1.605629, 3.874362, 10.334285], [4.150635, 4.013748, 1.476326], [4.150635, 4.013748, 4.428979], [4.150635, 4.013748, 7.381632], [-1.222506, 7.867391, 1.476326], [-1.222506, 7.867391, 4.428979], [-1.222506, 7.867391, 7.381632], [-1.222506, 7.867391, 10.334285], [1.314787, 8.000142, 1.476326], [1.314787, 8.000142, 4.428979], [1.314787, 8.000142, 7.381632], [1.513071, 0.046492, 1.476326], [1.513071, 0.046492, 4.428979], [1.513071, 0.046492, 7.381632], [1.513071, 0.046492, 10.334285], [2.968298, 4.063282, 0.0], [2.968298, 4.063282, 2.952653], [2.968298, 4.063282, 5.905306], [2.968298, 4.063282, 8.857959], [-0.049228, 7.835471, 2.952653], [-0.049228, 7.835471, 5.905306], [-0.049228, 7.835471, 8.857959], [1.404014, 1.930538, 1.476326], [1.404014, 1.930538, 4.428979], [1.404014, 1.930538, 7.381632], [1.554434, 10.031765, 1.476326], [1.554434, 10.031765, 4.428979], [1.554434, 10.031765, 7.381632], [1.554434, 10.031765, 10.334285], [4.372045, 1.140069, 0.0], [4.372045, 1.140069, 2.952653], [4.372045, 1.140069, 5.905306], [4.372045, 1.140069, 8.857959], [-1.39665, 10.891279, 2.952653], [-1.39665, 10.891279, 5.905306], [-1.39665, 10.891279, 8.857959], [-0.001157, 4.869408, 1.476326], [-0.001157, 4.869408, 4.428979], [-0.001157, 4.869408, 7.381632], [2.928144, 7.021532, 1.476326], [2.928144, 7.021532, 4.428979], [2.928144, 7.021532, 7.381632], [2.928144, 7.021532, 10.334285], [0.162086, 1.958641, 11.853303], [0.162086, 1.958641, 14.891338], [0.162086, 1.958641, 17.929373], [2.771233, 2.069643, 11.853303], [2.771233, 2.069643, 14.891338], [2.771233, 2.069643, 17.929373], [2.771233, 2.069643, -0.0], [0.070101, 5.927325, 11.853303], [0.070101, 5.927325, 14.891338], [0.070101, 5.927325, 17.929373], [2.874108, 6.006044, 11.853303], [2.874108, 6.006044, 14.891338], [2.874108, 6.006044, 17.929373], [2.874108, 6.006044, -0.0], [0.172976, 9.863726, 11.853303], [0.172976, 9.863726, 14.891338], [0.172976, 9.863726, 17.929373], [2.782123, 9.974728, 11.853303], [2.782123, 9.974728, 14.891338], [2.782123, 9.974728, 17.929373], [2.782123, 9.974728, -0.0], [4.297003, 0.039359, 10.334286], [4.297003, 0.039359, 13.372321], [4.297003, 0.039359, 16.410356], [4.297003, 0.039359, 19.448391], [1.595871, 3.897042, 13.372321], [1.595871, 3.897042, 16.410356], [1.595871, 3.897042, 19.448391], [4.205018, 4.008044, 10.334286], [4.205018, 4.008044, 13.372321], [4.205018, 4.008044, 16.410356], [4.205018, 4.008044, 19.448391], [-1.260809, 7.925326, 13.372321], [-1.260809, 7.925326, 16.410356], [-1.260809, 7.925326, 19.448391], [1.348338, 8.036327, 10.334286], [1.348338, 8.036327, 13.372321], [1.348338, 8.036327, 16.410356], [1.348338, 8.036327, 19.448391], [-1.352794, 11.89401, 13.372321], [-1.352794, 11.89401, 16.410356], [-1.352794, 11.89401, 19.448391], [2.997761, 4.069268, 11.853303], [2.997761, 4.069268, 14.891338], [2.997761, 4.069268, 17.929373], [-0.053552, 7.864101, 11.853303], [-0.053552, 7.864101, 14.891338], [-0.053552, 7.864101, 17.929373], [-0.053552, 7.864101, -0.0], [1.369343, 1.897417, 10.334286], [1.369343, 1.897417, 13.372321], [1.369343, 1.897417, 16.410356], [1.369343, 1.897417, 19.448391], [1.574866, 10.035952, 13.372321], [1.574866, 10.035952, 16.410356], [1.574866, 10.035952, 19.448391], [4.347691, 1.07233, 11.853303], [4.347691, 1.07233, 14.891338], [4.347691, 1.07233, 17.929373], [-1.403482, 10.861039, 11.853303], [-1.403482, 10.861039, 14.891338], [-1.403482, 10.861039, 17.929373], [-1.403482, 10.861039, -0.0], [0.019413, 4.894355, 10.334286], [0.019413, 4.894355, 13.372321], [0.019413, 4.894355, 16.410356], [0.019413, 4.894355, 19.448391], [2.924796, 7.039014, 13.372321], [2.924796, 7.039014, 16.410356], [2.924796, 7.039014, 19.448391]]}, "structure_after_relaxing_A": {"symbols": ["O", "O", "O", "O", "O", "O", "O", "O", "O", "O", "O", "O", "O", "O", "O", "O", "O", "O", "O", "O", "O", "O", "O", "O", "O", "O", "O", "O", "O", "O", "O", "O", "O", "O", "O", "O", "O", "O", "O", "O", "O", "O", "Al", "Al", "Al", "Al", "Al", "Al", "Al", "Al", "Al", "Al", "Ga", "Ga", "Ga", "Ga", "Ga", "Ga", "Ga", "Ga", "Ga", "Ga", "Ga", "Ga", "Ga", "Ga", "Ga", "Ga", "Ga", "Ga", "O", "O", "O", "O", "O", "O", "O", "O", "O", "O", "O", "O", "O", "O", "O", "O", "O", "O", "O", "O", "O", "O", "O", "O", "O", "O", "O", "O", "O", "O", "O", "O", "O", "O", "O", "O", "O", "O", "O", "O", "O", "O", "Ga", "Ga", "Ga", "Ga", "Ga", "Ga", "Ga", "Ga", "Ga", "Ga", "Ga", "Ga", "Ga", "Ga", "Ga", "Ga", "Ga", "Ga", "Ga", "Ga", "Ga", "Ga", "Ga", "Ga", "Ga", "Ga", "Ga", "Ga"], "cell": [[5.79, 0.0, 0.0], [-2.845791, 11.933369, 0.0], [0.0, 0.0, 20.967408]], "positions": [[0.196729, 1.964531, 0.036571], [0.22892, 1.965696, 2.954148], [0.22787, 1.969051, 5.905306], [0.194563, 1.965615, 8.804907], [2.761747, 2.113912, 2.953427], [2.760593, 2.118313, 5.905306], [2.773731, 2.119522, 8.814052], [0.064475, 5.916909, -0.024895], [0.063921, 5.95331, 2.946032], [0.066235, 5.956441, 5.905306], [0.069433, 5.971245, 8.862296], [2.853634, 5.924171, 2.955461], [2.860421, 5.930687, 5.905306], [2.864254, 5.93601, 8.864928], [0.164049, 9.862232, -0.023056], [0.142798, 9.815067, 2.9527], [0.140144, 9.810791, 5.905306], [0.145574, 9.80936, 8.859845], [2.795881, 9.988518, 2.950937], [2.795626, 9.975372, 5.905306], [2.785509, 9.973482, 8.867074], [4.29615, 0.048275, 1.467287], [4.295477, 0.054187, 4.428979], [4.289525, 0.04319, 7.376538], [1.605171, 3.873238, 1.474779], [1.605629, 3.874362, 4.428979], [1.606282, 3.879855, 7.3767], [1.608037, 3.909772, 10.305613], [4.141345, 4.024638, 1.477453], [4.150635, 4.013748, 4.428979], [4.151925, 4.027421, 7.372593], [-1.254521, 7.883801, 1.525982], [-1.222506, 7.867391, 4.428979], [-1.222835, 7.872321, 7.376159], [-1.242021, 7.894711, 10.295774], [1.332352, 8.011675, 1.515466], [1.314787, 8.000142, 4.428979], [1.316037, 7.998841, 7.375656], [1.510999, 0.040538, 1.46031], [1.513071, 0.046492, 4.428979], [1.511333, 0.036075, 7.390962], [1.498972, -0.025784, 10.368917], [2.967791, 4.06215, -0.000498], [2.967233, 4.06065, 2.955317], [2.968298, 4.063282, 5.905306], [2.97064, 4.06687, 8.84016], [-0.044259, 7.838262, 2.967448], [-0.049228, 7.835471, 5.905306], [-0.040888, 7.846585, 8.843265], [1.407615, 1.925666, 1.482461], [1.404014, 1.930538, 4.428979], [1.40769, 1.924958, 7.368659], [1.564808, 10.03528, 1.467244], [1.554434, 10.031765, 4.428979], [1.553609, 10.030414, 7.382288], [1.561848, 10.029678, 10.359236], [4.355688, 1.117709, -0.021584], [4.374527, 1.13269, 2.946153], [4.372045, 1.140069, 5.905306], [4.356011, 1.116289, 8.860679], [-1.39201, 10.893184, 2.947378], [-1.39665, 10.891279, 5.905306], [-1.399238, 10.866146, 8.860604], [-0.003519, 4.85694, 1.473274], [-0.001157, 4.869408, 4.428979], [0.001702, 4.874903, 7.386138], [2.918525, 7.0052, 1.474873], [2.928144, 7.021532, 4.428979], [2.930895, 7.020881, 7.382252], [2.925315, 7.03127, 10.338297], [0.156975, 1.980131, 11.858428], [0.162086, 1.958641, 14.891338], [0.159155, 1.980236, 17.933379], [2.77078, 2.08051, 11.856899], [2.771233, 2.069643, 14.891338], [2.770927, 2.076943, 17.931327], [2.772488, 2.119396, 0.027896], [0.064829, 5.915466, 11.862302], [0.070101, 5.927325, 14.891338], [0.060325, 5.911885, 17.935062], [2.876485, 6.007447, 11.862718], [2.874108, 6.006044, 14.891338], [2.868445, 5.994541, 17.920201], [2.862859, 5.940459, -0.026955], [0.168022, 9.854123, 11.85797], [0.172976, 9.863726, 14.891338], [0.171753, 9.861869, 17.929121], [2.781749, 9.960855, 11.865024], [2.782123, 9.974728, 14.891338], [2.781558, 9.978853, 17.92434], [2.793298, 9.974662, -0.02871], [4.296988, 0.04813, 10.355588], [4.295716, 0.035637, 13.376432], [4.297003, 0.039359, 16.410356], [4.302138, 0.05698, 19.44398], [1.599032, 3.898636, 13.374412], [1.595871, 3.897042, 16.410356], [1.607646, 3.901692, 19.491311], [4.180743, 4.009639, 10.291055], [4.205197, 4.003101, 13.370403], [4.205018, 4.008044, 16.410356], [4.168506, 4.003315, 19.503723], [-1.261602, 7.926633, 13.369182], [-1.260809, 7.925326, 16.410356], [-1.276062, 7.911287, 19.443831], [1.330246, 8.015466, 10.305847], [1.344054, 8.032937, 13.371636], [1.348338, 8.036327, 16.410356], [1.344852, 8.028482, 19.443505], [-1.354549, 11.899463, 13.378421], [-1.352794, 11.89401, 16.410356], [-1.347196, 11.913859, 19.428353], [3.00607, 4.075856, 11.842879], [2.997761, 4.069268, 14.891338], [3.003156, 4.065715, 17.94128], [-0.064596, 7.849759, 11.841027], [-0.053552, 7.864101, 14.891338], [-0.057247, 7.853899, 17.934517], [-0.068445, 7.847894, -0.006403], [1.371193, 1.912153, 10.342795], [1.370691, 1.905401, 13.374098], [1.369343, 1.897417, 16.410356], [1.369412, 1.912585, 19.45697], [1.571288, 10.028344, 13.377975], [1.574866, 10.035952, 16.410356], [1.57182, 10.038733, 19.437062], [4.347171, 1.081003, 11.868842], [4.347691, 1.07233, 14.891338], [4.349662, 1.080203, 17.922966], [-1.407735, 10.857087, 11.869412], [-1.403482, 10.861039, 14.891338], [-1.402611, 10.860409, 17.925536], [-1.402661, 10.888022, -0.020662], [0.007386, 4.888551, 10.341288], [0.02024, 4.88725, 13.379572], [0.019413, 4.894355, 16.410356], [0.001192, 4.865046, 19.446353], [2.92291, 7.041726, 13.37703], [2.924796, 7.039014, 16.410356], [2.912513, 7.012276, 19.447357]]}}, "run_times": ["r²SCAN relaxation of a strained layer in the DFT code, 2 runs (20 atoms): 23 to 47 s each on 16 vCPUs (AMD EPYC).", "r²SCAN bands and permittivity of a strained layer in the DFT code, 2 runs (20 atoms): 98 to 155 s each on 16 vCPUs (AMD EPYC, Intel Xeon).", "r²SCAN, HSE06, dielectric-dependent hybrid and spin–orbit levels of a strained layer in the DFT code, 2 runs (20 atoms): 80 to 137 s each on 16 vCPUs (AMD EPYC, Intel Xeon).", "r²SCAN relaxation of the superlattice (140 atoms): 180 s on 16 vCPUs (Intel Xeon)."]}